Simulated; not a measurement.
{"formula": "Co(SO4)2", "space_group": "P1", "property": "Bader charges", "method": {"name": "r²SCAN+U (U = 2.3 eV on Co), with Bader's analysis of the density", "program": "our DFT code", "known_error": "In our tests on over 100 crystals, our DFT code's and VASP's mean charges of an element differed by 0.01 e in the median, and by about 0.3 e at most, in perchlorates, where our DFT code's match a calculation with all the electrons."}, "notes": ["Sites are numbered by element in the order of the structure's list, and are given only where an element's atoms differ by 0.05 e or more.", "A Bader charge is not an oxidation state: in a salt it's usually smaller, and in an alloy it also counts how the atoms share the space.", "Our own script averages the atoms' charges, and gives any maximum of the density on a bond between two like atoms of a non-metal or metalloid to those atoms.", "The remaining notes are on the crystal's structure and ground state.", "In our tests on oxides, the gap in r²SCAN with a U missed measured ones by 0.5 eV on average, and was about as often too wide as too narrow.", "r²SCAN+U can choose the wrong magnetic order, or give one to a crystal that really has none.", "With a U, an order of the d orbitals can distort a crystal far more than it really does."], "caution": "The crystal's structure or ground state is in some doubt; see the notes after the results.", "structure": {"cell": {"a": 7.982, "b": 8.011, "c": 8.853, "alpha": 116.29, "beta": 91.6, "gamma": 117.8}, "sites": [["Co", "1a", 0, 0, 0], ["Co", "1a", 0.2103, 0.3986, 0.5931], ["Co", "1a", 0.6797, 0.3714, 0.0879], ["S", "1a", 0.0875, 0.4833, 0.2812], ["S", "1a", 0.3049, 0.1728, 0.786], ["S", "1a", 0.3869, 0.1786, 0.2839], ["S", "1a", 0.5907, 0.9001, 0.7949], ["S", "1a", 0.7979, 0.8998, 0.2808], ["S", "1a", 0.8982, 0.4886, 0.7999], ["O", "1a", 0.0874, 0.5407, 0.7602], ["O", "1a", 0.1119, 0.3033, 0.1462], ["O", "1a", 0.1522, 0.5187, 0.4553], ["O", "1a", 0.1865, 0.0009, 0.1571], ["O", "1a", 0.1883, 0.0408, 0.8604], ["O", "1a", 0.1909, 0.673, 0.2664], ["O", "1a", 0.2118, 0.2799, 0.754], ["O", "1a", 0.3226, 0.034, 0.6194], ["O", "1a", 0.3555, 0.3042, 0.4566], ["O", "1a", 0.4707, 0.6747, 0.761], ["O", "1a", 0.4907, 0.3423, 0.229], ["O", "1a", 0.5011, 0.0954, 0.3124], ["O", "1a", 0.5063, 0.3521, 0.9174], ["O", "1a", 0.5437, 0.9168, 0.6413], ["O", "1a", 0.5532, 0.0444, 0.9465], ["O", "1a", 0.5945, 0.8061, 0.3009], ["O", "1a", 0.7273, 0.2895, 0.6457], ["O", "1a", 0.7961, 0.9316, 0.1301], ["O", "1a", 0.803, 0.9739, 0.8313], ["O", "1a", 0.8208, 0.7133, 0.2462], ["O", "1a", 0.8673, 0.3917, 0.2412], ["O", "1a", 0.8721, 0.6741, 0.8494], ["O", "1a", 0.8854, 0.4295, 0.9372], ["O", "1a", 0.9455, 0.0999, 0.4414]], "relaxed_in": "r²SCAN+U (U = 2.3 eV on Co)", "starting_structure": "a calculated one from the Materials Project"}, "values": {"mean_charges_e": {"Co": 1.87, "S": 4.1, "O": -1.26}, "charges_of_unlike_sites_e": {"O1": -1.34, "O2": -1.28, "O3": -1.36, "O4": -1.34, "O5": -1.36, "O6": -1.28, "O7": -1.31, "O8": -1.12, "O9": -1.26, "O10": -1.34, "O11": -1.33, "O12": -1.26, "O13": -1.3, "O14": -1.06, "O15": -1.31, "O16": -0.9, "O17": -0.98, "O18": -1.35, "O19": -1.31, "O20": -1.2, "O21": -1.28, "O22": -1.33, "O23": -1.24, "O24": -1.38}, "mean_basin_volumes_Å3": {"Co": 7.7, "S": 3.5, "O": 15.2}}, "ground_state": {"method": "r²SCAN+U", "program": "our DFT code", "energy_above_hull_meV_per_atom": 141, "magnetic_order": "ferrimagnetic", "kind_of_order_is_decided_in_this_method": false}, "notes_on_the_results": {"notes": ["The basins leave out 5% of the cell, where the density is under 0.001 electrons per bohr³.", "The remaining notes are on the crystal's structure and ground state.", "The crystal's relaxation began in space group R3 with 33 atoms in the primitive cell, and didn't keep that symmetry.", "The magnetic order is undecided, since the lowest states are too close to rank with confidence."]}, "run_times": {"this_property": ["Our DFT code, r²SCAN+U single point with Bader charges (33 atoms, 120 k-points, spin-polarised): 11 min on 16 vCPUs (Intel Xeon)."]}}